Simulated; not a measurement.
{"formula": "In3GaO6", "space_group": "Ia-3", "property": "barrier to an ion's migration", "of": {"ion": "O", "charge": -2, "mechanism": "vacancy", "path": "the easiest"}, "method": {"name": "HSE06 in a supercell, on paths from nudged elastic bands in the learned potential PET-MAD", "program": "The DFT code, with UPET 0.3.1 and ASE 3.30 for the paths", "known_error": "In our tests on 21 barriers of charged defects in insulators, nearly all of them vacancies, HSE06 missed the measured one by 0.16 eV on average and was too low in 17, where r²SCAN missed by 0.13 eV."}, "notes": ["The barrier is the least energy, above the lowest form of one isolated vacancy, at which the hops that were found join into an endless path. The energy to make the vacancy, its binding to other defects, and zero-point motion are left out.", "The supercell has 80 atoms and repeats every 9.9 Å, with the crystal's lattice held. The vacancy is made by removing O²⁻, against a uniform background charge, so no polaron goes with it. The lattice is r²SCAN's, and HSE06's own could give another barrier. The potential has no notion of charge, so its own energies may be those of another charge.", "The potential's own values come from structures that the learned potential PET-MAD relaxed and DFT didn't. The potential was trained on r²SCAN, and has no notion of charge.", "HSE06 samples the supercell's whole zone with one special k-point.", "Fixed settings of the search for hops, unless a run says otherwise: BFGS relaxes the defect's forms to 0.015 eV/Å or for 150 steps, whichever comes first. A band starts with 5 to 9 images between its ends, and has springs of 1 eV/Å² and the improved tangent. FIRE moves it to 0.3 eV/Å or for 25 steps, and then, with its top image climbing and looser limits for the others, to 0.04 eV/Å or for 80 steps. A band that passes a resting place is split there. A top image that hasn't settled is then moved on its own, by BFGS. A hop is given up if its ends relax to other places, if over 0.12 eV/Å is left on its top image, or if an atom jumps over 2.2 Å between images. In a larger cell BFGS relaxes each form and saddle to 0.01 eV/Å or for 110 steps, with a saddle kept from moving along its band. Any band still running 120 minutes into the search is stopped, and so is any relaxation at 180 minutes.", "Fixed settings of DFT's correction of a hop: it takes up to 10 quasi-Newton steps, which start from the potential's force constants and move no atom over 0.2 Å. They end once the next is predicted to change the energy by under 0.02 eV, or 0.06 after the last that is allowed, and that change is added. A saddle whose first forces reach 0.15 eV/Å (rms) is also tested by a step off it, if any step is left. HSE06 takes its own such steps after the semilocal functional's, from that one's geometry and force constants wherever it has settled the cell.", "The remaining notes are on the crystal's structure and ground state.", "The gap of an oxide of Zn, Cd, In or tetravalent Sn in r²SCAN is often half the real one."], "caution": "Some of these results are doubtful; see the notes after them.", "structure": {"cell": {"a": 9.935}, "sites": [["In", "24d", 0.2864, 0, 0.25], ["Ga", "8a", 0, 0, 0], ["O", "48e", 0.0868, 0.1331, 0.6291]], "relaxed_in": "r²SCAN", "starting_structure": "an ordered model of a disordered alloy, made by putting other elements into a structure from the Materials Project or the Crystallography Open Database and relaxing it with the learned potential PET-OMat"}, "values": {"barrier_eV": 0.92, "path_crosses_the_crystal": "in all three directions", "hops_calculated_in_DFT": [{"between": "two O sites", "length_Å": 2.89, "saddle_above_the_lowest_form_eV": 0.92}, {"between": "two O sites", "length_Å": 2.68, "saddle_above_the_lowest_form_eV": 0.94}, {"between": "two O sites", "length_Å": 3.06, "direction": "along ⟨110⟩", "saddle_above_the_lowest_form_eV": 1.22}], "neighbours_of_the_moving_ion": {"at_the_limiting_saddle": "2 In at 1.99 to 2.26 Å and 1 Ga at 2.50 Å", "nearest_other_atom_there": "O at 2.55 Å", "nearest_In_there_had_they_not_moved": "1.88 to 2.41 Å", "nearest_In_when_it_is_on_its_lattice_site": "3 at 2.13 to 2.22 Å"}, "by_the_learned_potential_alone": {"barrier_without_size_correction_eV": 0.96, "energies_along_the_limiting_hop_without_size_correction_eV": [0.0, 0.23, 0.71, 0.96, 0.76, 0.26, 0.0], "limiting_hop_bows_by_Å": 0.5}}, "ground_state": {"method": "r²SCAN", "program": "dft", "energy_above_hull_meV_per_atom": 39, "magnetic_order": "none"}, "notes_on_the_results": {"notes": ["The path also needs 1 other kind of hop, with a lower saddle, which this calculation left to the potential.", "The barrier isn't corrected for the strain between the defect and its periodic copies, which is often worth 0.1 eV. The potential's correction, from a cell of 320 atoms (17.2 Å), wasn't applied, since its energies, on structures that it relaxed and DFT didn't, shift there against each other by up to 0.12 eV, which for an anion's vacancy may come from a change of its charge in the potential, and not from strain. By a sum over point charges, the charge's interaction with its copies makes the barrier too high by about 0.4 eV divided by the static permittivity, which wasn't calculated.", "For comparison, r²SCAN by the DFT code puts the limiting saddle 0.93 eV above the same form of the vacancy, in the same supercell, where HSE06 has 0.92. The semilocal functional's forces were already small for the vacancy and the saddle, which it left as the potential had relaxed them.", "On the vacancy as the potential had relaxed it, HSE06 found forces of 0.14 eV/Å (rms), and took 1 step, which moved atoms by up to 0.09 Å. On the saddle as the potential had relaxed it, HSE06 found forces of 0.14 eV/Å (rms), and took 1 step, which moved atoms by up to 0.20 Å.", "In the supercell the potential has 0.96 eV for the saddle that limits its own easiest path, and on the same structures, with no atom moved, a second potential, PET-OMat, has 0.90 eV.", "The search follows a limited number of forms and hops, and can miss a lower path. Of 9 candidate hops, 6 were followed to a saddle.", "The remaining notes are on the crystal's structure and ground state.", "Another structure of this formula, one from Alexandria in space group R-3, lies 19 meV per atom below the crystal."]}, "run_times": {"this_property": ["HSE06 single point, 10 runs: from 15 s (40 atoms, 2×2×2 k-mesh) to 49 s (79 atoms, 1 k-point, charged cell) on 16 vCPUs (AMD EPYC), summing to 7.0 min.", "r²SCAN single point, 5 runs: from 10 s (40 atoms, 2×2×2 k-mesh) to 24 s (79 atoms, 1 k-point, charged cell) on 4 vCPUs (AMD EPYC), summing to 1.7 min.", "The learned potential PET-MAD, relaxations and nudged elastic bands for a vacancy's hops (79 atoms, at least 6 paths, minima and saddles relaxed again with 319 atoms): 4.9 min on 16 vCPUs (Intel Xeon).", "The learned potential PET-MAD, finite-difference Hessian to precondition DFT's steps, 4 runs (79 atoms): 50 to 83 s each on 4 vCPUs, summing to 4.8 min.", "Together these used 3.6 vCPU-hours."]}}